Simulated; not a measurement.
{"formula": "PuBrCl3", "space_group": "Cmcm", "property": "band gap", "method": {"name": "HSE06, without phonons or spin–orbit coupling", "program": "dft", "known_error": "We have no test on such magnets, and in our tests on four magnetic dioxides of actinides HSE06 missed the measured gap by 0.3 eV on average."}, "notes": ["The least direct gap is taken within one spin.", "HSE06's band edges were sought on its k-mesh, at points where the ground state's bands lie at or near their edges, and where its own levels pointed to a narrower gap. So a place that symmetry doesn't fix is usually taken from those bands, and is only rough.", "Spin–orbit coupling, which is left out, splits a partly filled f shell, and may change this gap markedly.", "Coordinates of k are in the reciprocal axes of the conventional cell.", "The remaining notes are on the crystal's structure and ground state.", "A partly filled 5f shell has several states in r²SCAN, and a calculation can end in one that is up to 0.1 eV per atom above the lowest, with another gap and another ranking of the magnetic orders.", "r²SCAN puts the filled 5f levels of plutonium too high and the empty ones too low, so the real gap may be much wider than r²SCAN's, as it was by 1.5 to 2 eV in our tests of three dioxides.", "r²SCAN+rVV10 can choose the wrong magnetic order, or give one to a crystal that really has none."], "caution": "The crystal's structure or ground state is in some doubt; see the notes after the results.", "values": {"band_gap_eV": 1.93, "gap_type": "indirect", "valence_top_at": "zone-boundary point k = (0, 1, 0)", "conduction_bottom_at": "zone-boundary point k = (0.5, 0.5, 0)", "least_direct_gap_eV": 2.12, "least_direct_gap_at": "near k = (0.08, 0.42, 0.25)", "band_gap_with_spin_orbit_eV": null}, "structure": {"cell": {"a": 8.157, "b": 8.854, "c": 8.325}, "sites": [["Pu", "4c", 0, 0.0051, 0.25], ["Br", "4c", 0, 0.7047, 0.25], ["Cl", "4c", 0, 0.2867, 0.25], ["Cl", "8e", 0.2076, 0, 0]], "relaxed_in": "r²SCAN+rVV10", "starting_structure": "a calculated one from the Alexandria database"}, "ground_state": {"method": "r²SCAN+rVV10", "program": "dft", "energy_above_hull_meV_per_atom": 59, "band_gap_eV": 0.94, "band_gap_with_spin_orbit_eV": 0.86, "magnetic_order": "ferromagnetic", "kind_of_order_is_decided_in_this_method": false}, "notes_on_the_results": {"notes": ["Both edges belong to the majority spin.", "HSE06 with spin–orbit coupling isn't set up here for magnets. The change that the coupling makes in r²SCAN+rVV10 would leave a gap of 1.86 eV, but what it does to this partly filled shell there needn't hold in HSE06.", "The remaining notes are on the crystal's structure and ground state.", "The crystal's relaxation began in space group P2_1/m with 10 atoms in the primitive cell, and ended within 0.03 Å of the higher symmetry of space group Cmcm.", "The ground state's moments on plutonium are the spins alone, without the orbital moments that spin–orbit coupling brings. The real moments on plutonium, and their order, may be quite different, or they may vanish.", "The magnetic order is undecided, since the lowest states are too close to rank with confidence.", "The gap depends on the order: in r²SCAN+rVV10 and on the same k-points, another state, with opposed spins and no net moment, has a gap that is 0.14 eV wider."]}, "run_times": {"this_property": ["HSE06 single point with band energies, 3 runs (10 atoms, 24 k-points, spin-polarised): from 85 s (bands at 1 k-point) to 9.3 min (bands at 5 k-points) on 16 vCPUs, summing to 14 min.", "PBEsol+U single point, 3 runs (10 atoms, 8 k-points, spin-polarised): 17 to 75 s each on 4 vCPUs (Intel Xeon), summing to 1.9 min.", "PBEsol+U search for the lowest filling of the orbitals (10 atoms, 8 k-points, spin-polarised, light settings): 2.0 min on 4 vCPUs (Intel Xeon).", "Together these used 4.0 vCPU-hours."]}}